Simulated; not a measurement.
{"formula": "Cs4Y3ScSe8", "space_group": "R-3m", "property": "relaxed structure and formation energy", "method": {"name": "r²SCAN+rVV10", "program": "dft"}, "notes": ["A learned potential took the relaxation's first steps, and DFT finished it. No distortion of lower symmetry was looked for, except any that an order of spins or orbitals brings, so the crystal may be unstable against one.", "The hull is built from a list of measured and predicted phases of these elements, in the same method. Most of those were relaxed by a learned potential and then loosely by DFT, which in a few left the potential's cell as it was.", "In our tests the cohesive energies of 22 transition metals missed by 0.4 eV per atom on average, and a compound carries its elements' errors in proportion.", "A label such as Cs1 counts that element's sites, in the structure's order.", "The formation energy is relative to bcc Cs, hcp Y (ferromagnetic in r²SCAN+rVV10, unlike the real metal; the moments lower that metal by about 40 meV per Y atom), hcp Sc (ferromagnetic in r²SCAN+rVV10, unlike the real metal; the moments lower that metal by about 40 meV per Sc atom) and trigonal Se.", "Our list of phases has no other structure of this formula, so none was compared.", "The gap in r²SCAN+rVV10 is typically 20 to 30% too narrow, by our tests."], "caution": "Some of these results are doubtful; see the notes after them.", "structure": {"cell": {"a": 8.33, "c": 24.895}, "sites": [["Cs", "3a", 0, 0, 0], ["Cs", "9e", 0.5, 0, 0], ["Y", "9d", 0.5, 0, 0.5], ["Sc", "3b", 0, 0, 0.5], ["Se", "6c", 0, 0, 0.2295], ["Se", "18h", 0.1613, 0.8387, 0.5612]], "relaxed_in": "r²SCAN+rVV10", "before_relaxation": {"source": "a calculated one from the Alexandria database", "space_group": "R-3m", "cell": {"a": 8.447, "c": 25.049}, "sites": [["Cs", "3a", 0, 0, 0], ["Cs", "9e", 0.5, 0, 0], ["Y", "9d", 0.5, 0, 0.5], ["Sc", "3b", 0, 0, 0.5], ["Se", "6c", 0, 0, 0.2291], ["Se", "18h", 0.1613, 0.8387, 0.5608]]}}, "values": {"formation_energy_eV_per_atom": -1.993, "energy_above_hull_meV_per_atom": 8, "cohesive_energy_eV_per_atom": 4.62, "band_gap_eV": 1.95, "density_g_per_cm3": 4.91, "volume_Å3_per_atom": 31.17, "magnetic_order": "none", "dimensions_of_bonding": 3, "is_polar": false, "nearest_neighbours_Å": {"Sc–Se": 2.78, "Y–Se": 2.87, "Cs–Se": 3.53}, "neighbours": {"Cs1": "6 Se at 3.61 Å", "Cs2": "6 Se (2 at 3.53 and 4 at 3.54 Å)", "Y": "6 Se (2 at 2.87 and 4 at 2.88 Å) [YSe₆ octahedron, angles 83 to 97°]", "Sc": "6 Se at 2.78 Å [ScSe₆ octahedron]", "Se1": "3 Y at 2.87 Å and 3 Cs at 3.53 Å", "Se2": "1 Sc at 2.78 Å, 2 Y at 2.88 Å and 3 Cs (2 at 3.54 and 1 at 3.61 Å)"}, "lowest_mixture_of_other_formulas": [{"formula": "CsYSe2", "space_group": "R-3m", "share_of_atoms": 0.75, "formation_energy_eV_per_atom": -2.045, "structure_is_by_analogy": true}, {"formula": "CsScSe2", "space_group": "P6_3/mmc", "share_of_atoms": 0.25, "formation_energy_eV_per_atom": -1.867, "structure_is_from": "Alexandria"}], "energy_above_that_mixture_meV_per_atom": 8}, "notes_on_the_results": {"notes": ["Through its 6 Se, Y shares edges with 4 Y and 2 Sc. Through its 6 Se, Sc shares edges with 6 Y. That count leaves out Cs.", "No moments survive from a start with parallel spins.", "Whether the band gap is direct is left open, since the calculated cell is nearly 4 copies of a smaller one, whose bands it folds together."], "on_the_method": {"known_error": "On compounds with a large volume per atom in our tests, it missed measured formation enthalpies by 0.06 eV per atom and volumes by 1.7% on average. Its competing phases and elements may have used any of our builds. Put on one zero, their energies agreed within 0.13 meV per atom in nine of ten, but about one magnetic run in fifty ended in another state."}}, "run_times": {"relaxation_and_ground_state": ["The learned potential PET-MAD, first guess at the structure, which DFT may not use (16 atoms): 14 s on 4 vCPUs (AMD EPYC).", "r²SCAN+rVV10 single point (16 atoms, 25 k-points, spin-polarised): 27 s on 4 vCPUs (Intel Xeon).", "r²SCAN+rVV10 single point (16 atoms, 108 k-points): 18 s on 16 vCPUs (Intel Xeon).", "r²SCAN+rVV10 relaxation (16 atoms, 25 k-points, 5 steps): 7 s on 16 vCPUs (Intel Xeon).", "r²SCAN+rVV10 single point with band energies (16 atoms, 25 k-points, bands at 28 k-points): 20 s on 16 vCPUs (Intel Xeon).", "r²SCAN+rVV10 single point with band energies (16 atoms, 25 k-points, bands at 3 k-points): 20 s on 4 vCPUs (Intel Xeon).", "Together these used 16 vCPU-minutes."]}}